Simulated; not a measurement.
{"formula": "LaMnPN", "space_group": "P4/nmm", "property": "magnetic moments under pressure", "method": {"name": "r²SCAN, from cells of slightly less and more volume with the shape and atoms relaxed, at 0 K", "program": "dft", "known_error": "In our tests of r²SCAN on three strongly magnetic metals, the net moment's fall with pressure was within 12% of the measured one in two of them, but three times too small in YFe₂, and in 29 crystals whose d ln m/d ln V was 1 or more, another meta-GGA found no magnetic order in half, and typically differed by a factor of two in the rest."}, "notes": ["The remaining notes are on the crystal's structure and ground state.", "r²SCAN can give a metal moments that are too large, or that the real one lacks, and can choose the wrong order."], "structure": {"origin_choice": 2, "cell": {"a": 3.787, "c": 8.355}, "sites": [["La", "2c", 0.25, 0.25, 0.3352], ["Mn", "2a", 0.75, 0.25, 0], ["P", "2c", 0.25, 0.25, 0.8439], ["N", "2c", 0.25, 0.25, 0.6367]], "relaxed_in": "r²SCAN", "starting_structure": "a calculated one, made by putting other elements into a structure from the Materials Project or the Crystallography Open Database and relaxing it with the learned potential PET-OMat"}, "values": {"log_moment_slope_with_log_volume": 0.67, "hydrostatic_bulk_modulus_GPa": 160}, "ground_state": {"method": "r²SCAN", "program": "dft", "energy_above_hull_meV_per_atom": 20, "magnetic_order": "ferromagnetic"}, "notes_on_the_results": {"notes": ["With 2% less and more volume (steps of 0.02 in ln V), and the shape and atoms relaxed, in the same magnetic order, the pressure changes by +3.35 and −3.06 GPa, which is a bulk modulus of 160 GPa. Each 1% of volume changes a by 0.35% and c by 0.30%.", "The integral of the spin density's size, which is 0.57 μB per atom, changes by −1.32% when squeezed and by +1.36% when stretched, so d ln m/d ln V is 0.67. The net moment changes by −0.003 and +0.002 μB per formula unit."]}, "run_times": {"this_property": ["r²SCAN relaxation in a fixed cell, 5 runs (8 atoms, 726 k-points, spin-polarised): from 15 s (2 steps) to 22 s (5 steps) on 16 vCPUs (AMD EPYC), summing to 91 s."]}}